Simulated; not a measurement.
{"formula": "K2Se", "space_group": "Pnma", "property": "spin–orbit splittings at the band edges", "method": {"name": "r²SCAN with spin–orbit coupling", "program": "dft", "known_error": "In our tests on 11 semiconductors with no atom heavier than tellurium, r²SCAN's split-off energies were typically 5% under the measured ones (in Carrier and Wei, arXiv:cond-mat/0403409), while its gaps are usually too narrow, and its spin splittings have had only one test against measurement (Sakano et al., arXiv:1205.3005)."}, "notes": ["The bands, and so the gap, were made self-consistent with spin–orbit coupling, with no atom moved.", "The crystal has an inversion, which with time reversal keeps every level twofold, so no band's spins are split.", "The remaining notes are on the crystal's structure and ground state.", "The gap in r²SCAN+rVV10 is typically 20 to 30% too narrow, by our tests."], "values": {"r²SCAN_gap_without_the_coupling_eV": 2.61, "r²SCAN_gap_with_the_coupling_eV": 2.55, "valence_top_at": "Γ", "conduction_bottom_at": "Γ", "valence_spin_splitting_meV": 0, "valence_spin_splitting_coefficient_α_eV_Å": 0, "conduction_spin_splitting_meV": 0, "conduction_spin_splitting_coefficient_α_eV_Å": 0}, "structure": {"cell": {"a": 8.115, "b": 4.999, "c": 9.813}, "sites": [["K", "4c", 0.026, 0.25, 0.1759], ["K", "4c", 0.1506, 0.25, 0.573], ["Se", "4c", 0.2501, 0.25, 0.8868]], "relaxed_in": "r²SCAN+rVV10", "starting_structure": "a guess, made by putting other elements into another crystal's structure, and relaxing or resizing it with learned potentials"}, "ground_state": {"method": "r²SCAN+rVV10", "program": "dft", "energy_above_hull_meV_per_atom": 0, "magnetic_order": "none"}, "notes_on_the_results": {"notes": ["Without the coupling, neither edge is a threefold level that lies clear of the other bands, so no split-off energy is given."]}, "run_times": {"this_property": ["r²SCAN single point, 2 runs (12 atoms): 13 s (24 k-points) and 28 s (108 k-points) on 4 vCPUs (Intel Xeon).", "r²SCAN single point with band energies (12 atoms, 24 k-points, bands at 54 k-points): 7 s on 16 vCPUs (Intel Xeon).", "r²SCAN single point with band energies (12 atoms, 24 k-points, bands at 4 k-points): 9 s on 4 vCPUs (Intel Xeon).", "r²SCAN+SOC single point with band energies (12 atoms, 24 k-points, with a search for the band edges over many further k-points): 10 s on 16 vCPUs (Intel Xeon).", "Together these used 7.9 vCPU-minutes."]}}